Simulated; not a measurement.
{"formula": "PbS", "space_group": "P6_3/m", "property": "relaxed structure and formation energy", "method": {"name": "r²SCAN+rVV10", "program": "dft", "known_error": "On crystals of molecules or chains in our tests, it missed measured formation enthalpies by 0.07 eV per atom and volumes by 3% on average. Its competing phases and elements may have used any of our builds. Put on one zero, their energies agreed within 0.13 meV per atom in nine of ten, but about one magnetic run in fifty ended in another state."}, "notes": ["The values with spin–orbit coupling rest on a further run, with no atom moved. All the others leave it out. In our tests on four compounds of Pb, formation energies lay 0.12 eV per atom below measured enthalpies on average without the coupling, and 0.03 below with it.", "The hull is built from a list of measured and predicted phases of these elements, in the same method. Most of those were relaxed by a learned potential and then loosely by DFT, which in a few left the potential's cell as it was.", "Without spin–orbit coupling, which lowers free atoms of Tl, Pb, Bi and Po, the cohesive energy is too high.", "The formation energy is relative to fcc Pb and orthorhombic S₈.", "Without spin–orbit coupling, the gap in r²SCAN+rVV10 of a compound of Pb, Bi or Po can be far wider than the real one, as it is in PbTe and Bi₂Te₃.", "With spin–orbit coupling a gap in r²SCAN+rVV10 is usually too narrow, so it needn't be nearer the real one than the gap without."], "caution": "Some of these results are doubtful; see the notes after them.", "values": {"formation_energy_eV_per_atom": -0.54, "energy_above_hull_meV_per_atom": 131, "cohesive_energy_eV_per_atom": 3.63, "band_gap_eV": 1.65, "gap_is_direct": false, "least_direct_gap_eV": 1.88, "density_g_per_cm3": 6.77, "volume_Å3_per_atom": 29.34, "magnetic_order": "none", "formation_energy_with_spin_orbit_eV_per_atom": -0.437, "band_gap_with_spin_orbit_eV": 1.27, "least_direct_gap_with_spin_orbit_eV": 1.36, "dimensions_of_bonding": 1, "is_polar": false, "nearest_neighbours_Å": {"Pb–S": 2.65}, "neighbours": {"Pb": "5 S at 2.65 to 3.18 Å", "S": "5 Pb at 2.65 to 3.18 Å"}, "shortest_distances_of_other_pairs_Å": {"Pb–Pb": 3.96}, "lowest_mixture_of_other_formulas": [{"formula": "PbS2", "space_group": "I4/mcm", "share_of_atoms": 0.75, "formation_energy_eV_per_atom": -0.421, "structure_is_from": "the Materials Project"}, {"formula": "Pb", "share_of_atoms": 0.25}], "energy_above_that_mixture_meV_per_atom": -225}, "measured": ["Measured on PbS (Fm-3m): band gap 0.41 eV (bulk).", "Measured on PbS (cubic, Fm-3m): band gap 0.41 eV (298 K).", "Measured on PbS (Fm-3m): cohesive energy 570 kJ/mol (heats of formation).", "Measured on PbS (Fm-3m): cohesive energy 2.95 eV per atom (heats of formation).", "Measured on PbS (Fm-3m): cohesive energy 574.2 kJ/mol (298 K).", "Measured on PbS (cubic, Fm-3m): density 7500 kg/m³, or 7.5 g/cm³ (299 K).", "Measured on PbS (cubic, Fm-3m): density 7.6 g/cm³ (298 K).", "Measured on PbS (Fm-3m): density 7.57 g/cm³ (295.55 K, synthetic).", "Measured on PbS (Fm-3m): formation enthalpy -100 kJ/mol (298 K).", "Measured on PbS (Fm-3m): formation enthalpy -100.4 kJ/mol (298 K).", "Measured on PbS (cubic, Fm-3m): formation enthalpy -98.3 kJ/mol (298 K).", "Measured on PbS (rocksalt, Fm-3m): smallest direct gap 0.41 eV (300 K).", "Measured on PbS (rocksalt, Fm-3m): smallest direct gap 0.41 eV (300 K, direct).", "Measured on PbS (Fm-3m): volume 26.15 Å³/atom (diffraction).", "Measured on PbS (Fm-3m): volume 25.91 Å³/atom (150 K, diffraction)."], "structure": {"cell": {"a": 8.304, "c": 5.896}, "sites": [["Pb", "6h", 0.075, 0.377, 0.25], ["S", "6h", 0.3422, 0.2625, 0.25]], "relaxed_in": "r²SCAN+rVV10", "before_relaxation": {"source": "a calculated one from the Alexandria database", "space_group": "P6_3/m", "cell": {"a": 8.69, "c": 5.998}, "sites": [["Pb", "6h", 0.0119, 0.3421, 0.25], ["S", "6h", 0.3476, 0.318, 0.25]]}}, "notes_on_the_results": {"notes": ["DFT reaches this structure both by itself and after a learned potential has taken the relaxation's first steps. No distortion of lower symmetry was looked for, except any that an order of spins or orbitals brings, so the crystal may be unstable against one.", "The crystal's relaxation moved far from the starting structure.", "Through its 5 S, Pb shares edges with 6 Pb, and corners with 8 Pb (Pb–S–Pb 83 to 168°).", "The strongest bonds, judged by their lengths, form chains, and the shortest contact between those is Pb–S at 3.18 Å.", "The crystal lies 131 meV per atom above another structure of this formula, a measured one (COD 9013402) in space group Fm-3m. That structure has a formation energy of −0.671 eV per atom and 26.2 Å³ per atom, and is listed with 2 atoms in its primitive cell. On its own mesh of k-points, that structure's gap is 0.9 eV in r²SCAN+rVV10 (a full calculation, which looks between those k-points, may find it up to 1 eV narrower, or closed).", "No moments survive from a start with parallel spins.", "The band gap is indirect, from A to a point near k = (0.24, 0.13, 0.05). The least direct gap lies at a point near k = (0.2, 0.11, 0). Here k is in the reciprocal axes of the conventional cell."]}, "run_times": {"relaxation_and_ground_state": ["The learned potential PET-MAD, first guess at the structure, which DFT may not use (12 atoms): 13 s on 4 vCPUs (AMD EPYC).", "r²SCAN+rVV10 single point, 3 runs (12 atoms, 36 k-points): from 6 s to 16 s (spin-polarised) on 4 vCPUs (AMD EPYC), summing to 36 s.", "r²SCAN+rVV10 relaxation, 2 runs (12 atoms, 36 k-points): 14 s (6 steps) and 20 s (9 steps) on 4 vCPUs.", "r²SCAN+rVV10 relaxation, 2 runs (12 atoms): 9 s (36 k-points, 8 steps) and 11 s (175 k-points, 6 steps) on 16 vCPUs (AMD EPYC).", "r²SCAN+rVV10 single point with band energies, 3 runs (12 atoms, 36 k-points): from 7 s (bands at 39 k-points) to 9 s (bands at 56 k-points) on 16 vCPUs (AMD EPYC), summing to 24 s.", "r²SCAN+rVV10 single point with band energies (12 atoms, 36 k-points, bands at 24 k-points): 14 s on 4 vCPUs (AMD EPYC).", "r²SCAN+rVV10+SOC single point with band energies, 2 runs (12 atoms, 36 k-points): 11 s (bands at 11 k-points) and 17 s (with a search for the band edges over many further k-points) on 16 vCPUs (AMD EPYC).", "Together these used 26 vCPU-minutes."]}}